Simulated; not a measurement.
{"property": "binding energies and charge levels of a defect pair", "host": "wurtzite GaN", "formula": "GaN", "space_group": "P6_3mc", "defect": "Al on a site of Ga next to an interstitial Ga", "symbol": "Al_Ga–Ga_i", "method": "The defects' values and the gaps are calculated by DFT, and not measured. The main ones are the hybrid HSE06's, with r²SCAN's beside them where those were obtained. The program is the DFT code, a plane-wave PAW code, at 420 eV, with one mean-value k-point in each supercell. In every functional the cell is held at r²SCAN's lattice, and the host's sites and the distances between them are r²SCAN's. At each charge r²SCAN relaxed many starts in the small cell (sites, bonds made or broken, spins and random moves), and the best of those in the main cell. HSE06 then relaxed the best few at the charges that might be stable, with further starts where a carrier might settle on one atom. Charged cells have Kumagai and Oba's correction (Phys. Rev. B 89, 195205), by our own code, with the static permittivity. Band edges are the perfect crystal's in the same functional, a hybrid's from a coarse mesh plus r²SCAN's change to a fine one, and they aren't shifted to the measured gap. As a check of the size, r²SCAN's lowest structures were relaxed again in the large cell. There is no spin–orbit coupling, dispersion term or vibrational energy. Each run's spin is collinear and fixed. Open shells with no net spin were tried only on dangling bonds in a covalent crystal, or where some moments had turned over by themselves. Holes on separate anions were mostly tried only with parallel spins, so their net spin is undecided.", "known_error": "Against 60 measured levels of pairs, most of them in Si and none a deep one in an oxide, this method's HSE06 missed by 0.09 eV on average and by at most 0.42, so close levels or spins may be in the wrong order, and 14 of the 60 came out metastable or at or beyond a band's edge. Against 18 measured binding energies HSE06 missed by 0.21 eV on average and by at most 0.74, nearly always binding too strongly. Other functionals' values weren't checked against measurements. Levels in wide-gap oxides and nitrides are probably less sure, since they move with the share of exact exchange. The large cell moved about 95% of r²SCAN's levels and bindings by 0.09 eV or less, though it tends to move a layered host's further. Searching 61 defects again, with three times the random moves, found a lower state in HSE06 for 5 of them, by 0.2 to 0.5 eV, and at 7 of 183 stable charges.", "definitions": "The two parts are nearest neighbours of their kinds of site, and an interstitial lies beside its partner or on an atom beside it. A binding energy is the separate parts' energy less the pair's, so it's positive where they attract. At a fixed charge the parts share it in the cheapest way that their counted states allow, which may leave a hole (h⁺) or an electron (e⁻) to the crystal. At a given Fermi level each has its own stable charge, and electrons come and go at that level. A neutral defect is the lowest of its neutral state and its charged ones with their carriers given to the crystal, at the band's edge or self-trapped. Each charge has the lowest sites, shape and spin that were found for it, so a level may join states on unlike sites. Levels are thermodynamic. Stable charges, structures and unlabelled values are HSE06's. A level at or just beyond an edge is of a localised state, and may lie inside the real gap, above all where HSE06's is too narrow. Another functional's values are for the same charges, from its own valence band, and may lie outside its own gap. They're left out where no such state was obtained in it, or its lowest isn't counted. A state isn't counted if a carrier has over 30% of its weight spread on the far half of the atoms, so shallow, hydrogen-like levels are missing, and such a donor or acceptor shows as charged across the gap. Nor is one in which the host breaks down at an extreme charge, by joining its anions with more holes than the parts bring or by further atoms leaving their sites, though most that have a milder charge's shape do count, as do most pairs with v_O at +2. Such states weren't searched in full. A state's energy is its cell's less the perfect cell's, with its electrons exchanged at the valence band's top and no reservoir for its atoms. Its nearest atoms are in Å from its middle. An atom's moment is the spin in its share of the cell, which can be a neighbour's dangling bond's. A small v is a vacancy.", "notes_with_values_in_HSE06_unless_they_name_another_method": ["Some of these results are doubtful; see the notes after them."], "band_gap_eV": {"HSE06": 3.2, "r2SCAN": 2.35}, "binding_energies": {"at_fixed_charge": [{"reaction": "Al_Ga(0) + Ga_i(+3) → Al_Ga–Ga_i(+3)", "binding_eV": {"HSE06": 0.54, "r2SCAN": 0.45, "r2SCAN_in_the_large_cell": 0.44}}, {"reaction": "Al_Ga(0) + Ga_i(+1) → Al_Ga–Ga_i(+1)", "binding_eV": {"HSE06": 0.06, "r2SCAN": 0.06, "r2SCAN_in_the_large_cell": 0.04}}], "by_fermi_level_in_HSE06": [{"fermi_level": "the valence band's top", "reaction": "Al_Ga(0) + Ga_i(+3) → Al_Ga–Ga_i(+3)", "binding_eV": {"HSE06": 0.54}}, {"fermi_level": "mid-gap", "reaction": "Al_Ga(0) + Ga_i(+3) → Al_Ga–Ga_i(+3)", "binding_eV": {"HSE06": 0.54}}, {"fermi_level": "the conduction band's bottom", "reaction": "Al_Ga(0) + Ga_i(+1) → Al_Ga–Ga_i(+1)", "binding_eV": {"HSE06": 0.06}}], "between_neutral_defects_in_HSE06": {"binding_eV": {"HSE06": 0.06}, "with_their_carriers_in_the_crystal": ["Al_Ga–Ga_i(+1)", "Ga_i(+1)"]}}, "stable_charges_in_HSE06": [3, 1], "charge_transition_levels": [{"transition": "(+3/+1)", "above_valence_band_eV": {"HSE06": 2.24, "r2SCAN": 1.61, "r2SCAN_in_the_large_cell": 1.62}, "below_conduction_band_in_HSE06_eV": 0.96}], "levels_of_metastable_charges_between": [{"transition": "(+3/+2)", "above_valence_band_eV": {"HSE06": 2.48, "r2SCAN": 1.74}, "below_conduction_band_in_HSE06_eV": 0.72}, {"transition": "(+2/+1)", "above_valence_band_eV": {"HSE06": 2.0, "r2SCAN": 1.49}, "below_conduction_band_in_HSE06_eV": 1.19}], "parts_alone": {"Al_Ga": {"stable_charges_in_HSE06": [0], "charge_transition_levels": []}, "Ga_i": {"stable_charges_in_HSE06": [3, 2, 1], "charge_transition_levels": [{"transition": "(+3/+2)", "above_valence_band_eV": {"HSE06": 1.97, "r2SCAN": 1.33, "r2SCAN_in_the_large_cell": 1.33}, "below_conduction_band_in_HSE06_eV": 1.23}, {"transition": "(+2/+1)", "above_valence_band_eV": {"HSE06": 2.02, "r2SCAN": 1.51, "r2SCAN_in_the_large_cell": 1.51}, "below_conduction_band_in_HSE06_eV": 1.17}]}}, "states": [{"method": "HSE06", "charge": 3, "stable_for_fermi_levels_eV": [0.0, 2.24], "net_spin_μB": 0, "structure": "One Al lies between the sites, with 6 N at 1.89 to 2.45 Å and 6 Ga at 2.41 to 2.57 Å.", "energy_eV": {"HSE06": -539.116}, "of_which_Kumagai_Oba_correction_eV": 1.736, "nearest_atoms": ["Al 0.00 0.00 0.00", "N -1.48 0.86 0.79", "N 0.00 -1.72 0.79", "N 1.49 0.86 0.79", "Ga -1.76 1.03 -1.29", "Ga 0.01 -2.04 -1.29", "Ga 1.77 1.02 -1.29", "N -1.53 -0.89 -1.68", "N 0.01 1.78 -1.68", "N 1.55 -0.89 -1.68", "Ga -1.72 -0.99 1.62", "Ga 1.72 -0.99 1.62", "Ga 0.00 1.99 1.62"], "next_state_found": {"method": "HSE06", "higher_by_eV": {"HSE06": 0.4}, "net_spin_μB": 0, "structure": "One Ga lies between the sites, with 5 N at 1.84 to 2.24 Å, 1 Al at 2.46 Å and 4 Ga at 2.51 to 2.60 Å. One Al lies between the sites, with 4 N at 1.80 to 1.96 Å and 4 Ga at 2.46 to 2.62 Å. A 4-fold site of Ga is empty, 1.60 Å from the Ga and 1.09 Å from the Al. Those two atoms are 2.46 Å apart."}}, {"method": "HSE06", "charge": 2, "stable_for_fermi_levels_eV": null, "net_spin_μB": 1, "structure": "One Ga lies between the sites, with 3 N at 1.94 to 1.95 Å and 6 Ga at 2.41 to 2.53 Å. One Al lies on a 4-fold site of Ga, with 4 N at 1.88 to 1.92 Å. Those two atoms are 3.86 Å apart. Its largest moments, in μB, are 0.33 on Ga.", "energy_eV": {"HSE06": -536.641}, "of_which_Kumagai_Oba_correction_eV": 0.817}, {"method": "HSE06", "charge": 1, "stable_for_fermi_levels_eV": [2.24, 3.2], "net_spin_μB": 0, "structure": "One Ga lies between the sites, with 3 N at 1.90 to 2.09 Å and 6 Ga at 2.26 to 2.70 Å. One Al lies on a 4-fold site of Ga, with 4 N at 1.86 to 1.90 Å. Those two atoms are 3.52 Å apart. Of the host's other atoms, these have drawn apart: Ga–N from 1.95 to 3.15 Å.", "energy_eV": {"HSE06": -534.636}, "of_which_Kumagai_Oba_correction_eV": 0.243, "nearest_atoms": ["Ga -1.40 -0.81 -0.68", "Al 1.40 0.81 0.68", "N -0.21 -0.12 0.62", "N 1.38 2.57 -0.03", "N 1.45 0.84 2.58", "N 2.92 -0.09 -0.03", "N -1.73 -2.77 -0.06", "N -3.27 -0.11 -0.06", "Ga -0.27 -0.15 -2.53", "Ga -0.02 -2.08 0.87", "Ga -1.81 1.03 0.87", "Ga -1.76 -2.90 -2.16", "Ga -3.39 -0.07 -2.16", "Ga -3.44 -1.98 0.65"], "next_state_found": {"method": "HSE06", "higher_by_eV": {"HSE06": 0.02}, "net_spin_μB": 0, "structure": "One Ga lies between the sites, with 3 N at 1.89 to 2.09 Å, 5 Ga at 2.26 to 2.70 Å and 1 Al at 2.43 Å. One Al lies 0.36 Å from a 4-fold site of Ga, with 4 N at 1.82 to 2.00 Å and 1 Ga at 2.43 Å. Those two atoms are 2.43 Å apart. Of the host's other atoms, these have drawn apart: Ga–N from 1.95 to 3.19 Å."}}, {"method": "HSE06", "charge": 0, "stable_for_fermi_levels_eV": null, "net_spin_μB": 1, "structure": "One N lies between the sites, with 3 Ga at 1.77 to 1.89 Å and 1 Al at 1.94 Å. One Ga lies 0.49 Å from a 4-fold site of N, with 1 N at 1.77 Å and 4 Ga at 2.21 to 2.65 Å. One Al lies on a 4-fold site of Ga, with 5 N at 1.94 to 2.05 Å. Its largest moments, in μB, are 0.28 on Ga, 0.20 on Ga and 0.13 on N.", "energy_eV": {"HSE06": -530.971}, "of_which_Kumagai_Oba_correction_eV": 0}, {"method": "HSE06", "charge": -1, "stable_for_fermi_levels_eV": null, "net_spin_μB": 0, "structure": "One N lies between the sites, with 3 Ga at 1.81 to 1.88 Å and 1 Al at 1.92 Å. One Ga lies 0.35 Å from a 4-fold site of N, with 1 N at 1.81 Å and 4 Ga at 2.19 to 2.58 Å. One Al lies on a 4-fold site of Ga, with 5 N at 1.92 to 2.07 Å.", "energy_eV": {"HSE06": -527.944}, "of_which_Kumagai_Oba_correction_eV": 0.074}, {"method": "HSE06", "charge": -2, "stable_for_fermi_levels_eV": null, "net_spin_μB": 1, "structure": "One N lies between the sites, with 4 Ga at 1.91 to 2.11 Å, 1 Al at 2.07 Å and 2 N at 2.46 to 2.47 Å. One Ga lies on a 4-fold site of N, with 1 N at 1.91 Å and 4 Ga at 2.19 to 2.42 Å. One Al lies 0.36 Å from a 4-fold site of Ga, with 5 N at 1.93 to 2.13 Å. Its largest moments, in μB, are 0.33 on Ga and 0.15 on N.", "energy_eV": {"HSE06": -523.636}, "of_which_Kumagai_Oba_correction_eV": 0.452}], "search": {"charges_tried": [-3, -2, -1, 0, 1, 2, 3, 4, 5], "r2SCAN_relaxations_in_the_small_cell": 511, "r2SCAN_relaxations_in_the_main_cell": 55, "HSE06_relaxations": 24}, "host_crystal": {"lattice": "relaxed in r²SCAN", "primitive_cell_Å": ["3.1830 0.0000 0.0000", "-1.5915 2.7566 0.0000", "0.0000 0.0000 5.1833"], "atoms_Å": ["Ga 0.0000 1.8377 0.0001", "Ga 1.5915 0.9189 2.5917", "N 0.0000 1.8377 1.9530", "N 1.5915 0.9189 4.5447"], "static_permittivity_in_r2SCAN_xx_yy_zz": [9.6, 9.6, 10.6], "supercells": {"small": {"atoms": 72, "nearest_image_Å": 9.9}, "main": {"atoms": 156, "nearest_image_Å": 12.6, "matrix": [[3, -1, 1], [-2, -3, 2], [1, -2, -2]], "k_point": [0.23, 0.27, 0.25]}, "large": {"atoms": 312, "nearest_image_Å": 16.4}}}, "notes_on_the_results": {"notes_with_values_in_HSE06_unless_they_name_another_method": ["Al_Ga–Ga_i(+3) is simply an interstitial Al, since the Ga has taken the site back, so its binding is the gain from that exchange.", "Al_Ga–Ga_i(+1) has more of the host's atoms off their sites than at +3, so its further carriers may be held by the rearranged host as much as by the defect."]}, "run_times": ["search of many r²SCAN relaxations, four at a time, in the small cell, 13 runs (72 to 73 atoms): 598 to 1,672 s each on 16 vCPUs (AMD EPYC, Intel Xeon).", "r²SCAN relaxation, in the main cell, 56 runs: 49 to 413 s each on 8 vCPUs (AMD EPYC, Intel Xeon).", "HSE06 band edges, in the primitive cell (4 atoms): 11 s on 32 vCPUs (AMD EPYC).", "r²SCAN band edges, in the primitive cell, 2 runs (4 atoms): 6 to 9 s each on 32 vCPUs (AMD EPYC).", "HSE06 relaxation, in the main cell, 25 runs: 6 to 16 s each on one H100.", "r²SCAN relaxation, in the large cell: 58 s on 32 vCPUs (AMD EPYC).", "r²SCAN relaxation, in the large cell, 3 runs: 6 to 8 s each on one H100."]}